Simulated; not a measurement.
{"formula": "Ba2GeSe4", "space_group": "P2_1/m", "property": "Seebeck coefficient against doping and temperature", "of": {"carriers": "holes"}, "method": {"name": "Boltzmann equation at a constant relaxation time, on r²SCAN's bands with spin–orbit coupling and without rVV10", "program": "The DFT code and BoltzTraP2 26.3.1", "known_error": "In our only tests with gaps over 1 eV in r²SCAN, on three oxides and TiCoSb, whose gaps reach 2.2 eV, it fell short of all 14 measured coefficients, typically by a third. Our checks add no k-points between the lines that a note describes, so a value can occasionally be off by several times what they show, above all where many bands cross near an edge, as in a supercell."}, "notes": ["Each mass is that of one parabolic band with as many holes and the same conductivity or Seebeck coefficient.", "While one sign of carrier conducts, the coefficient depends on how the relaxation time changes with energy, and not on its length. The second set of values has scattering in proportion to the density of states, which in doped crystals missed measurements by more, nearly always falling short, and sometimes had the wrong sign.", "The highest power factor is sought among the dopings of 10¹⁷ to 10²¹ per cm³ that give the coefficient the carriers' own sign, and leave the Fermi level within 0.5 eV of the gap.", "Doping only moves the Fermi level in the static crystal's bands, which is crude at 10²¹ per cm³. Phonon drag and polarons are left out, and whether the crystal can be so doped or so heated isn't calculated.", "The remaining notes are on the crystal's structure and ground state.", "The gap in r²SCAN+rVV10 is typically 20 to 30% too narrow, by our tests."], "caution": "Some of these results are doubtful; see the notes after them.", "structure": {"cell": {"a": 7.001, "b": 7.081, "c": 9.173, "beta": 109.15}, "sites": [["Ba", "2e", 0.2135, 0.25, 0.0463], ["Ba", "2e", 0.2852, 0.25, 0.577], ["Ge", "2e", 0.7934, 0.25, 0.2111], ["Se", "2e", 0.5866, 0.25, 0.3681], ["Se", "2e", 0.6311, 0.25, 0.9409], ["Se", "4f", 0.0114, 0.5097, 0.2735]], "relaxed_in": "r²SCAN+rVV10", "starting_structure": "a measured one from the Crystallography Open Database"}, "values": {"net_doping_per_cm3": [1e+18, 1e+19, 1e+20, 1e+21], "seebeck_coefficient_microvolt_per_K": {"300 K": [505, 311, 140, 31], "600 K": [604, 406, 216, 65], "900 K": [657, 459, 265, 96]}, "seebeck_coefficient_with_scattering_by_density_of_states_microvolt_per_K": {"300 K": [439, 246, 85, 7], "600 K": [539, 343, 158, 21], "900 K": [596, 398, 206, 40]}, "seebeck_coefficient_by_axis_microvolt_per_K": {"best conducting": {"300 K": [508, 313, 142, 32], "600 K": [607, 409, 220, 65], "900 K": [659, 461, 266, 93]}, "second": {"300 K": [489, 295, 126, -3], "600 K": [580, 383, 192, 45], "900 K": [636, 438, 244, 113]}, "third": {"300 K": [492, 296, 113, 65], "600 K": [573, 376, 186, 105], "900 K": [650, 452, 264, 140]}}, "conductivity_over_relaxation_time_1e18_per_ohm_m_s": {"300 K": [0.049, 0.49, 4.5, 29], "600 K": [0.041, 0.41, 3.8, 27], "900 K": [0.034, 0.34, 3.3, 24]}, "conductivity_over_relaxation_time_by_axis_1e18_per_ohm_m_s": {"best conducting": {"300 K": [0.13, 1.3, 12, 81], "600 K": [0.11, 1.1, 10, 75], "900 K": [0.092, 0.92, 8.9, 66]}, "second": {"300 K": [0.012, 0.12, 0.98, 3.5], "600 K": [0.0084, 0.083, 0.75, 3.5], "900 K": [0.0063, 0.062, 0.58, 3.5]}, "third": {"300 K": [0.0075, 0.074, 0.61, 2.2], "600 K": [0.0051, 0.051, 0.44, 2.5], "900 K": [0.0039, 0.038, 0.36, 2.6]}}, "undoped_seebeck_coefficient_microvolt_per_K": {"900 K": 131}, "undoped_seebeck_coefficient_with_scattering_by_density_of_states_microvolt_per_K": {"900 K": -122}, "undoped_seebeck_coefficient_by_axis_microvolt_per_K": {"best conducting": {"900 K": 334}, "second": {"900 K": -824}, "third": {"900 K": 2}}, "undoped_conductivity_over_relaxation_time_1e18_per_ohm_m_s": {"900 K": 9.4e-05}, "undoped_conductivity_over_relaxation_time_by_axis_1e18_per_ohm_m_s": {"best conducting": {"900 K": 0.00022}, "second": {"900 K": 4.4e-05}, "third": {"900 K": 1.8e-05}}, "undoped_carriers_of_each_sign_per_cm3": {"900 K": 1500000000000000.0}, "fermi_level_below_the_valence_band_top_eV": {"300 K": [-0.09, -0.02, 0.06, 0.25], "600 K": [-0.24, -0.11, 0.02, 0.24], "900 K": [-0.41, -0.23, -0.04, 0.21]}, "conductivity_mass_in_electron_masses": {"300 K": [0.57, 0.58, 0.63, 0.98], "600 K": [0.69, 0.7, 0.73, 1.0], "900 K": [0.83, 0.83, 0.86, 1.2]}, "seebeck_mass_in_electron_masses": {"300 K": [1.1, 1.1, 1.2, 1.0], "600 K": [1.2, 1.2, 1.2, 1.1], "900 K": [1.2, 1.2, 1.2, 1.1]}, "highest_power_factor_over_relaxation_time_1e10_W_per_m_K2_s": {"300 K": 8.7, "600 K": 20, "900 K": 29}, "doping_at_that_power_factor_per_cm3": {"300 K": 1e+20, "600 K": 2e+20, "900 K": 3e+20}, "seebeck_coefficient_at_that_power_factor_microvolt_per_K": {"300 K": 133, "600 K": 159, "900 K": 168}, "gap_of_these_bands_eV": 1.79}, "ground_state": {"method": "r²SCAN+rVV10", "program": "dft", "energy_above_hull_meV_per_atom": 0, "magnetic_order": "none"}, "notes_on_the_results": {"notes": ["The bands have a gap of 1.79 eV, against a gap of 1.85 eV without spin–orbit coupling.", "Within 0.3 eV of their top, the valence bands have maxima at Γ (one valley) and at the zone-boundary point k = (0, 0, 0.5) (one valley, 0.24 eV lower). Here k is in the reciprocal axes of the conventional cell. Valleys with a barrier of under 15 meV between them count as one. Where two bands cross, the interpolation can make the crossing look like a valley.", "The sums count the calculated bands' states within 1.2 eV of the band edges, with BoltzTraP2's limit on the Fermi function's argument (fd._FD_XMAX) set to 60. For the second set, our script finds the mean squared velocity at each energy in bins of 0.005 meV, on up to eight randomly shifted k-meshes.", "BoltzTraP2 interpolated the bands from 562 k-points that symmetry leaves distinct, and misses further points near the edges by about 1 meV. The crystal's lattice planes lie up to 8.7 Å apart, so each k-point near a band edge was put on a line of 12 across the zone, at right angles to those planes. As a check, the sums were repeated with lines of half as many, and with a Fourier series that is smoother from one line to the next, each time with other random shifts. That changes the given tables of Seebeck coefficients and conductivities by 1% or less, with a coefficient's size taken as at least 86 μV/K and at most 500.", "The undoped values hang on the gap, and the coefficient above all on the assumption that electrons and holes have the same relaxation time. At 900 K the two sets disagree even in its sign, so the bands alone don't settle it. At 900 K they hold only for a perfect crystal, since a real one's defects can outnumber so few carriers. At 300 and 600 K so few carriers cross the gap that they aren't given.", "The values without an axis are for grains of all orientations side by side. In so low a symmetry the axes are the conductivity's principal ones, which are found anew at each doping and temperature. It can conduct under 5% as well along the second and along the third as it does at best, so the coefficient there is of little use."]}, "run_times": {"this_property": ["r²SCAN single point (14 atoms, 24 k-points): 10 s on 4 vCPUs (AMD EPYC).", "r²SCAN single point (14 atoms, 96 k-points): 13 s on 16 vCPUs (AMD EPYC).", "r²SCAN single point with band energies (14 atoms, 24 k-points, bands at 75 k-points): 16 s on 16 vCPUs (AMD EPYC).", "r²SCAN single point with band energies (14 atoms, 24 k-points, bands at 5 k-points): 8 s on 4 vCPUs (AMD EPYC).", "r²SCAN+SOC single point with band energies, 3 runs (14 atoms, 24 k-points): from 30 s (bands at 33 k-points) to 2.1 min (bands at 193 k-points) on 16 vCPUs (AMD EPYC), summing to 3.7 min.", "r²SCAN+SOC single point with band energies, 2 runs (14 atoms, 24 k-points): 2.8 min (bands at 136 k-points) and 4.6 min (bands at 135 k-points) on 16 vCPUs (Intel Xeon).", "BoltzTraP2, band interpolation and Boltzmann transport, 3 runs (14 atoms, 12 bands): from 8 s (421 irreducible k-points) to 11 s (562 irreducible k-points) on 4 vCPUs (Intel Xeon), summing to 29 s.", "BoltzTraP2, band interpolation and search for valleys (14 atoms, 12 bands, 297 irreducible k-points): 3 s on 4 vCPUs (Intel Xeon).", "Together these used 3.1 vCPU-hours."]}}